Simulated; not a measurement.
{"formula": "Ba3As2P4O16", "space_group": "C2/c", "property": "point defect", "of": {"defect": "Se on As's site"}, "method": {"name": "r²SCAN supercell at one k-point, searched from several starting structures in PBEsol, relaxed in VASP, given its energies by single points in our DFT code, corrected for its size, and set against HSE06's band edges", "program": "VASP 6.6.1 for the supercells' structures, with our DFT code for their energies, our DFT code for the band edges and the permittivity, and pydefect 0.10.1 for the correction", "known_error": "Twenty donors' levels were 0.15 eV from measured ones on average, but the seven deeper than 0.1 eV were 0.4 off and the worst 1.4; formation energies were 0.5 eV off for Schottky and Frenkel pairs, nearly all in halides, and a like calculation of neutral oxygen vacancies was 0.8 eV off. All those tests but the oxygen vacancies' had VASP's energies for the supercells, and not our DFT code's. The cells weren't relaxed again in our DFT code, which would usually change the energies only slightly."}, "notes": ["Charges from +1 to −3 were calculated, in a supercell of 100 atoms whose images lie 11.2 Å apart. There, at one mean-value k-point, away from Γ, VASP relaxed 22 defect structures with PBEsol, and then, with r²SCAN, the best at each charge that the defect held. A relaxation stops, often at its first step in the second functional, once it is predicted to gain under 4 meV more in the first or 8 meV in the second, and that gain is counted. One that runs out of steps may have up to 50 meV left. The size correction (after Kumagai and Oba) uses a static permittivity of 7.0 to 10.0 by axis.", "The remaining notes are on the crystal's structure and ground state.", "The gap in r²SCAN is typically 20 to 30% too narrow, by our tests."], "caution": "Some of these results are doubtful; see the notes after them.", "structure": {"cell": {"a": 20.761, "b": 8.51, "c": 8.934, "beta": 107.73}, "sites": [["Ba", "4e", 0, 0.0321, 0.25], ["Ba", "8f", 0.2125, 0.0695, 0.7742], ["As", "8f", 0.0946, 0.4818, 0.6779], ["P", "8f", 0.1185, 0.2011, 0.0099], ["P", "8f", 0.1413, 0.3057, 0.4436], ["O", "8f", 0.0657, 0.2972, 0.3834], ["O", "8f", 0.0838, 0.07, 0.072], ["O", "8f", 0.0844, 0.3641, 0.0389], ["O", "8f", 0.1027, 0.1924, 0.8319], ["O", "8f", 0.163, 0.381, 0.6169], ["O", "8f", 0.1647, 0.4337, 0.339], ["O", "8f", 0.1823, 0.1588, 0.4561], ["O", "8f", 0.1945, 0.2054, 0.0928]], "relaxed_in": "r²SCAN", "starting_structure": "a guess, made by putting other elements into another crystal's structure, and relaxing or resizing it with learned potentials"}, "values": {"host_band_gap_eV": 6.17, "stable_charges": [1, -1], "further_charges_may_be_stable": true, "transition_levels": [{"charges": "+1/-1", "above_valence_band_eV": 2.67, "below_conduction_band_eV": 3.5}], "formation_energy_with_fermi_level_at_valence_band_top_eV": {"+1": -1.07, "0": 1.64, "-1": 4.26}, "formation_energy_with_fermi_level_in_mid_gap_eV": 1.18, "growth_for_these_energies": {"favours_the_defect": "most", "chemical_potentials_from_elements_at_0_K_eV": {"Se": 0.0, "As": -1.5}, "in_equilibrium_with": ["elemental Se", "solid Ba₂P₂O₇ from the Materials Project", "solid BaAs₂O₆ (structure by analogy)", "solid BaP₂O₆ from the Materials Project"]}}, "ground_state": {"method": "r²SCAN", "program": "our DFT code", "energy_above_hull_meV_per_atom": 0, "magnetic_order": "none"}, "notes_on_the_results": {"notes": ["Aligned by the mean electrostatic potential, HSE06's valence-band top lies 0.79 eV below r²SCAN's, and its conduction-band bottom 0.40 eV above r²SCAN's, whose gap is 4.98 eV with the supercell's settings. Unless it is said below, a deep level stays put while those edges move, so its depth changes by that edge's shift.", "The formation energies and levels are from single points in our DFT code with r²SCAN, at the same k-point, on the structures that VASP relaxed: the perfect cell's and the defect's at charges of +1, 0, −1, −2 and −3. The elements' energies are our DFT code's too, as the chemical potentials are. The structures, the spins, the orbitals that decide which states count and the relaxation that follows a capture are VASP's. So are r²SCAN's own gap and band edges above.", "The level (+1/−1) takes more than one electron at once, but there the charge 0 lies 0.05 eV higher, so near that a negative U isn't shown.", "At a charge of +1, it has 3 O at 1.73 to 1.80 Å, where As had 3 O at 1.77 to 1.88 Å. At a charge of −1, it has 3 O at 1.80 to 2.11 Å, where As had 3 O at 1.77 to 1.88 Å (of which 2 O are now 3.13 Å away), and lies 0.7 Å off the site, and 6 O atoms have moved 0.8 to 1.0 Å off their sites. At a charge of −3, it has 1 O at 1.85 Å, where As had 3 O at 1.77 to 1.88 Å (of which 2 O are now 3.31 to 3.79 Å away), and lies 1.9 Å off the site.", "The following capture's numbers are only for information, and aren't settled, since the energy of one of its two charges isn't. At a charge of −3 the defect can capture a hole from the valence-band top, which frees 3.36 eV. The atoms then move, by 11.3 amu^½ Å in mass-weighted distance, and give 1.44 eV to phonons, so the emission peaks at 1.92 eV. Of that relaxation, 0.18 eV is the correction for the cell's size, mostly for the ions' polarisation beyond it. The motion and its forces are only those within the cell. By the forces that set off that motion, the phonons' mean energy is 39 meV, and so the Huang–Rhys factor is 37. That makes the band 0.56 eV wide at half its height in the cold, and 0.70 eV at 300 K. The two states' parabolas cross 0.64 eV up, which is the classical barrier to capture without light. Any error in HSE06's gap passes into these energies. This capture is at the level (−2/−3), 3.36 eV above the valence-band top and 2.81 eV below the conduction-band bottom. That isn't among the levels above, since the state at a charge of −2 misses being stable by 0.30 eV where it comes nearest. In that state, with one unpaired electron and 74% of the atoms' spin on one Se, it has 1 O at 1.81 Å, where As had 3 O at 1.77 to 1.88 Å (of which 2 O are now 3.27 to 3.58 Å away), and lies 1.4 Å off the site.", "At a charge of −3, but for the move of the conduction-band bottom to HSE06's, electrons are bound hardly more deeply than in the perfect crystal, if at all, and may lie on the host. So that charge isn't counted. Whether a charge more negative than −1 is stable isn't known, since that turns on an energy that this method can't give.", "These numbers aren't settled, and are only for information. With the Fermi level at the valence-band top, the formation energy came out at 8.22 eV at a charge of −2 and 11.58 eV at −3. Counted from the valence-band top, the runs put the level (−1/−3) at 3.66 eV.", "O₂ is taken as no richer than at 1000 K and 1 bar, and all else is at 0 K. With the Fermi level less than 1.07 eV above the valence-band top, or less than 1.91 eV below the conduction-band bottom, its energy is below zero, so it would form until it had pushed the Fermi level back.", "Only the nearest neighbours are listed, so longer bonds may be left out. HSE06 often makes so wide a gap too narrow, by a few tenths of an eV or, in the widest, by over 2 eV, so levels may lie further from one edge or both than is given, and one just inside the true gap may be missed. The edges' error also passes into the formation energies of charged states, and of those with a shallow or localised carrier."]}, "run_times": {"this_property": ["Our DFT code, r²SCAN single point (50 atoms, 15 k-points): 16 s on 16 vCPUs (Intel Xeon).", "Our DFT code, HSE06 single point with band energies (50 atoms, 9 k-points, bands at 3 k-points): 8.6 min on 16 vCPUs (Intel Xeon).", "Our DFT code, r²SCAN single point with band energies (50 atoms, 36 k-points, bands at 4 k-points): 11 s on 16 vCPUs (AMD EPYC).", "Our DFT code, r²SCAN DFPT Γ-point phonons, permittivity and Born charges with their ground state (50 atoms, 15 k-points, further k-points of its own for the field's response): 4.7 min on 16 vCPUs (Intel Xeon).", "pydefect, finite-size charge corrections, 25 runs: 2 to 3 s each on 4 vCPUs (AMD EPYC), summing to 64 s.", "Our DFT code, r²SCAN single point, 6 runs (100 atoms, 1 k-point): from 51 s (charged cell) to 1.8 min (spin-polarised, charged cell) on 4 vCPUs (Intel Xeon), summing to 7.3 min.", "Its runs, timed or not, include those on the perfect crystal, and any on an element, but not those behind its hull of competing phases."]}}